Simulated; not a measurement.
{"formula": "LiAm(CN2)2", "space_group": "P2_1/m", "property": "magnetic ground state among collinear orders", "method": {"name": "r²SCAN", "program": "dft", "known_error": "On compounds of Ce, Yb and the actinides in our tests, it told rightly whether a magnet has a net moment or is an antiferromagnet in 29 of 41, and gave moments to 30 of 43 that have no magnetic order."}, "notes": ["The moments are spins alone, and a site's is that within a sphere whose radius is about 0.4 of its atom's shortest bond.", "The values with spin–orbit coupling rest on a further run, with no atom moved and the spins started along c. All the others leave it out.", "Nearly all the compounds of Am from which the hull is built are copies of like elements' compounds, so a missing competing phase is likelier than usual.", "A partly filled 5f shell has several states in r²SCAN, and a calculation can end in one that is up to 0.1 eV per atom above the lowest, with another gap and another ranking of the magnetic orders. In our tests against measurement, r²SCAN bound trivalent americium too weakly, by about 0.8 eV for each Am atom, and tetravalent by 0.4. So it can make americium divalent where it really isn't.", "The moments on americium are the spins alone, without the orbital moment. In trivalent americium, the usual kind, the orbital moment cancels the spin, so americium may really have no moment.", "r²SCAN puts the filled 5f levels of americium too high and the empty ones too low, so the real gap may be much wider than r²SCAN's.", "With spin–orbit coupling a gap in r²SCAN is usually too narrow, so it needn't be nearer the real one than the gap without."], "caution": "Some of these results are doubtful; see the notes after them.", "values": {"magnetic_order": "ferromagnetic", "kind_of_order_is_decided_in_this_method": false, "net_moment_μB_per_formula_unit": 6.0, "magnetisation_T": 0.72, "site_moments_μB": {"Am": 5.61}, "with_spin_orbit": {"sizes_of_spin_moments_μB": {"Am": 5.42}, "net_spin_moment_μB_per_formula_unit": 5.84}, "without_it_on_the_same_k_points": {"sizes_of_spin_moments_μB": {"Am": 5.61}, "net_spin_moment_μB_per_formula_unit": 6.0}, "list_of_orders": [{"order": "spins opposed in none of the Am–Am pairs at 3.60 Å, none at 4.31 Å and all at 6.39 Å", "energy_meV_per_magnetic_atom": -0.1}, {"order": "parallel spins", "energy_meV_per_magnetic_atom": 0}, {"order": "spins opposed in none of the Am–Am pairs at 3.60 Å, all at 4.31 Å and all at 6.39 Å", "energy_meV_per_magnetic_atom": 2.6}, {"order": "spins opposed in none of the Am–Am pairs at 3.60 Å, all at 4.31 Å and none at 6.39 Å", "energy_meV_per_magnetic_atom": 2.8}, {"order": "spins opposed in all of the Am–Am pairs at 3.60 Å, half at 4.31 Å and half at 6.39 Å", "energy_meV_per_magnetic_atom": 6.4}]}, "structure": {"cell": {"a": 5.447, "b": 3.605, "c": 10.027, "beta": 100.8}, "sites": [["Li", "2e", 0.0824, 0.25, 0.3513], ["Am", "2e", 0.5289, 0.25, 0.8081], ["C", "2e", 0.7151, 0.25, 0.4707], ["C", "2e", 0.9193, 0.25, 0.1091], ["N", "2e", 0.1441, 0.25, 0.1546], ["N", "2e", 0.6924, 0.25, 0.0682], ["N", "2e", 0.6972, 0.25, 0.3454], ["N", "2e", 0.746, 0.25, 0.5939]], "relaxed_in": "r²SCAN", "starting_structure": "a guess, made by putting other elements into another crystal's structure, with its cell estimated from like compounds, by learned potentials and a fit to DFT's volumes"}, "ground_state": {"method": "r²SCAN", "program": "dft", "energy_above_hull_meV_per_atom": 14}, "notes_on_the_results": {"notes": ["By their coarse meshes of k-points, the list's energies can be several meV off.", "The magnetic order is undecided, since the lowest states are too close to rank with confidence. One of them has opposed spins and no net moment, and the values are for another.", "This is the lowest state found from 13 collinear starts. The list's distances and energies, per Am, are from rougher runs with fewer k-points, on the structure relaxed from parallel spins. With the full k-points, and relaxed only where that promised a gain, the best other state lies within 0.1 meV per Am of it. The gap depends on the order: in r²SCAN and on the same k-points, another state, with opposed spins and no net moment, has a gap that is 0.14 eV wider. The list leaves out further states, from +3.7 up."]}}